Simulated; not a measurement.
{"formula": "Cs2ReI4Br2", "space_group": "C2/m", "property": "band gap", "method": {"name": "HSE06, without phonons or spin–orbit coupling", "program": "dft", "known_error": "In our one test on a magnet of a 4d or 5d metal HSE06's gap was about 2 eV wider than the measured one, and in 44 magnetic insulators of 3d metals it missed by 0.7 eV on average."}, "notes": ["Whether the gap is direct is judged in the zone of the magnetic cell, which is twice as large as the crystal's primitive cell and folds its bands.", "Spin–orbit coupling, which is left out, may change this gap.", "The remaining notes are on the crystal's structure and ground state.", "The magnetic orders were compared without spin–orbit coupling, which is strong on Re, and can change which is lowest.", "r²SCAN+rVV10 can choose the wrong magnetic order, or give one to a crystal that really has none."], "values": {"band_gap_eV": 2.23, "gap_type": "indirect", "least_direct_gap_eV": 2.27, "band_gap_with_spin_orbit_eV": null}, "structure": {"cell": {"a": 13.652, "b": 7.847, "c": 6.794, "beta": 105.48}, "sites": [["Cs", "4i", 0.3559, 0, 0.2196], ["Re", "2a", 0, 0, 0], ["I", "8j", 0.1105, 0.2449, 0.2518], ["Br", "4i", 0.1274, 0, 0.7927]], "relaxed_in": "r²SCAN+rVV10", "starting_structure": "a calculated one from the Alexandria database"}, "ground_state": {"method": "r²SCAN+rVV10", "program": "dft", "energy_above_hull_meV_per_atom": 40, "band_gap_eV": 1.56, "band_gap_with_spin_orbit_eV": 1.37, "magnetic_order": "antiferromagnetic"}, "notes_on_the_results": {"notes": ["HSE06 with spin–orbit coupling isn't set up here for magnets. The change that the coupling makes in r²SCAN+rVV10 would leave a gap of 2.04 eV, but what it does to this partly filled shell there needn't hold in HSE06."]}, "run_times": {"this_property": ["HSE06 single point with band energies (18 atoms, 12 k-points, bands at 7 k-points, spin-polarised): 78 s on 32 vCPUs (Intel Xeon)."]}}